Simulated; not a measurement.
{"formula": "LiSiB", "space_group": "F-43m", "property": "effective masses", "method": {"name": "r²SCAN without spin–orbit coupling or phonons, as the bare bands' conductivity masses, averaged over each edge's carriers at 300 K", "program": "The DFT code and BoltzTraP2 26.3.1"}, "notes": ["The distance to the next band is the least at one k-point, among the states within 0.1 eV of the edge."], "caution": "Some of these results are doubtful; see the notes after them.", "values": {"electron_mass_mₑ": 0.28, "electron_density_of_states_mass_mₑ": 0.71, "effective_density_of_conduction_states_at_300_K_per_cm3": 1.5e+19, "conduction_bottom_at": "X", "distance_to_the_next_conduction_band_eV": 2.3, "hole_mass_mₑ": 0.29, "hole_density_of_states_mass_mₑ": 1.2, "effective_density_of_valence_states_at_300_K_per_cm3": 3.4e+19, "valence_top_at": "Γ", "distance_to_the_next_valence_band_eV": 0.0}, "structure": {"cell": {"a": 4.993}, "sites": [["Li", "4a", 0, 0, 0], ["Si", "4b", 0.5, 0.5, 0.5], ["B", "4c", 0.25, 0.25, 0.25]], "relaxed_in": "r²SCAN", "starting_structure": "a calculated one from the Materials Project"}, "ground_state": {"method": "r²SCAN", "program": "dft", "energy_above_hull_meV_per_atom": 38, "magnetic_order": "none"}, "notes_on_the_results": {"notes": ["Three bands meet at the valence top, to within 5 meV.", "The gap of these bands, 0.34 eV, is well under HSE06's with spin–orbit coupling, 0.68, so a light band's mass is probably too light.", "The remaining notes are on the crystal's structure and ground state.", "In r²SCAN, a gap as narrow as this crystal's is often half the real one, or less."], "on_the_method": {"known_error": "These bands' gap is far from HSE06's, which our tests don't cover, and a light band's mass can then be off by a factor of two or more."}}, "run_times": {"this_property": ["r²SCAN single point with band energies, 6 runs (3 atoms, 9×9×9 k-mesh): from 5 s (bands at 170 k-points) to 8 s (bands at 320 k-points) on 4 vCPUs (Intel Xeon), summing to 37 s.", "BoltzTraP2, band interpolation and Boltzmann transport (3 atoms, 4 bands, 560 irreducible k-points): 58 s on 4 vCPUs (AMD EPYC).", "Together these used 6.3 vCPU-minutes."]}}